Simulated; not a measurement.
{"fragment": "cyclo[CH(CH3)CH2N(CH3)2SiO]", "formula": "SiC5H12NO", "face": "Ni(111)", "about": "Part of a network of reactions for the thermal atomic layer deposition of Ni on itself. The slab was cut from the crystal at rev-vdW-DF2's lattice (a = 3.497 Å), and is 6.1 Å thick, with its lowest 50% of atoms held. It's a magnet in rev-vdW-DF2, with up to 0.7 μB on an atom, and the learned potentials that proposed its structures take no spin. In rev-vdW-DF2's tests of this slab with Cl, CO and an adatom, a finer k-mesh than the energies' moved an energy of adsorption by up to 0.01 eV (0.8%), a wider cell (where the site was the same) by 0.007 eV (0.4%), and more held layers by 0.01 eV (0.6%), where the percentages are of those energies' mean size. r²SCAN+rVV10 makes the clean slab a stronger magnet than rev-vdW-DF2 does (0.81 μB an atom against 0.65), and can stand apart on it: counted from CH₄ and H₂, it puts a C atom 0.48 eV higher, against at most 0.13 on the pure metals without spin.", "method": "Plane-wave PAW DFT. rev-vdW-DF2 made the structures and vibrations, from starts that learned potentials proposed, and r²SCAN+rVV10, optB88-vdW and RPBE are single points on those structures. optB88-vdW is close kin to rev-vdW-DF2, so their agreement shows little, and RPBE has no dispersion, so it binds large fragments too weakly. A star marks what is adsorbed. Each fragment is alone in its cell on a clean face, where a film that grows is crowded and rough. Energies are electronic, with no zero-point energy unless they say so. The slab is Ni64, with its lowest 32 atoms held, in a cell of 0.85 nm² by 25 Å, with a dipole correction. Its k-mesh is 2×2 shifted for structures and 3×3 shifted for energies, which are extrapolated from a Gaussian smearing of 0.2 eV. Each energy had a search for lower electronic states. rev-vdW-DF2's also tested for a magnet, and the other methods have spin only where it found one. Free molecules and solids were relaxed in rev-vdW-DF2 too, in cells and meshes of their own, and each method has one cutoff for them and the slab. Atoms count as bonded within 1.22 times the sum of their covalent radii plus 0.1 Å, and hollows of different stacking aren't told apart. Wavenumbers are with the slab held still, so by the reduced mass the stretch of a bond to one of its atoms is too low, by up to about half where that atom is much the lighter.", "search": "The learned potential PET-MAD relaxed 112 starts, which were made by docking it at random sites. It then tried 96 changes to the lowest. Another learned potential relaxed 144 more starts. DFT relaxed 4 of the proposed structures.", "known_errors": ["Against 9 binding energies of H, O and small molecules on Ru, Rh and Ir, derived from measurements, the mean absolute error was 0.33 eV (29% of the mean size) in rev-vdW-DF2, 0.49 (43%) in r²SCAN+rVV10, 0.33 (29%) in optB88-vdW and 0.29 (25%) in RPBE. In rev-vdW-DF2, all of them were too strong. RPBE's error is mostly that of NH₃ and two alkanes, which it binds too weakly or not at all. In rev-vdW-DF2, 7 differences between them of over 0.2 eV (0.61 on average) were 25% off, and 100% had the right sign. So rev-vdW-DF2 missed our pass mark (0.2 eV and 25%, with differences under 50% off and 85% right in sign). Trends between faces are barely tested. No measured case had a halogen, a precursor or a large ligand, or was on Mo or a compound.", "A random 75 early fragments were searched again, about three times as hard and from another seed. In rev-vdW-DF2 that found a state over 0.1 eV lower (3% of a mean formation energy) in 6 of them, by at most 0.8 eV. The larger ones among them had had about 50 to 65 starts on PET-MAD, where later ones have 112."], "formation_energy_eV": {"reaction": "5 CH4(g) + NH3(g) + SiH4(g) + H2O(g) → cyclo[CH(CH3)CH2N(CH3)2SiO]* + 8.5 H2(g)", "rev-vdW-DF2": 1.58, "r²SCAN+rVV10": 2.2, "optB88-vdW": 1.53, "RPBE": 4.16, "range": "2.63 eV, 111% of their mean size (0.67 eV without RPBE)", "signs": "agree"}, "in_rev-vdW-DF2": {"bonded": "Si to 3 Ni", "bonds_to_the_slab_Å": {"Si19–Ni(s)": [2.19, 2.19, 2.36]}, "own_bonds_Å": {"C1–C5": 1.52, "C5–C7": 1.53, "C7–N10": 1.48, "N10–C11": 1.49, "N10–C15": 1.48, "N10–Si19": 2.11, "C5–O20": 1.42, "Si19–O20": 1.68}, "bader_charge_e": 0.72, "bader_charges_e": {"C1": 0.03, "C5": 0.52, "C7": 0.29, "N10": -1.1, "C11": 0.27, "C15": 0.28, "Si19": 1.51, "O20": -1.32}, "work_function_eV": {"clean": 5.33, "with_it": 3.02}, "d_band_centre_of_the_bonded_atoms_when_clean_eV": -1.46, "moment_of_the_cell_μB": {"clean": 41.45, "with_it": 39.98}, "largest_move_of_a_slab_atom_Å": 0.08, "wavenumbers_cm-1": "39 49 59 81 103 136 151 178 234 240 259 269 278 303 347 406 448 469 492 563 717 811 870 920 940 989 1001 1064 1069 1081 1120 1160 1172 1229 1251 1297 1316 1353 1359 1383 1408 1411 1422 1431 1440 1442 1446 1450 2881 2884 2919 2926 2943 2954 2981 2998 3011 3019 3030 3038", "structure_Å": "C1 0.00 0.00 4.95; H2 -0.15 -0.23 6.02; H3 -0.96 -0.10 4.42; H4 0.34 1.04 4.85; C5 1.03 -0.94 4.33; H6 2.00 -0.80 4.84; C7 0.60 -2.40 4.41; H8 -0.48 -2.48 4.18; H9 0.79 -2.85 5.40; N10 1.32 -3.15 3.35; C11 2.76 -3.34 3.67; H12 2.86 -3.93 4.60; H13 3.25 -2.36 3.79; H14 3.23 -3.86 2.84; C15 0.69 -4.47 3.14; H16 0.74 -5.07 4.06; H17 1.22 -5.00 2.33; H18 -0.36 -4.34 2.83; Si19 1.22 -1.79 1.75; O20 1.20 -0.62 2.96; Ni(s) -0.06 -2.38 0.07; Ni(s) 1.22 -0.21 -0.01; Ni(s) 2.49 -2.38 0.06"}, "run_times": ["a search for a fragment's poses with the learned potential PET-MAD (84 atoms): 625 s on 16 vCPUs (AMD EPYC).", "relaxations with a learned potential, and not DFT (84 atoms): 29 s on one shared H100.", "rev-vdW-DF2 relaxation of a slab, 5 runs (64 to 84 atoms): 78 to 1,631 s each on 16 vCPUs (AMD EPYC, Intel Xeon).", "rev-vdW-DF2 single point on a slab, with a search for lower electronic states, 3 runs (64 to 84 atoms): 123 to 357 s each on 16 vCPUs (AMD EPYC, Intel Xeon).", "r²SCAN+rVV10 single point on a slab, with a search for lower electronic states, 2 runs (64 to 84 atoms): 747 to 859 s each on 16 vCPUs (AMD EPYC, Intel Xeon).", "optB88-vdW single point on a slab, with a search for lower electronic states, 2 runs (64 to 84 atoms): 409 to 463 s each on 16 vCPUs (Intel Xeon).", "RPBE single point on a slab, with a search for lower electronic states, 2 runs (64 to 84 atoms): 151 to 187 s each on 16 vCPUs (AMD EPYC, Intel Xeon).", "rev-vdW-DF2 force constants of an adsorbate by finite differences in the DFT code, 4 runs (84 atoms): 633 to 701 s each on 16 vCPUs (AMD EPYC)."]}